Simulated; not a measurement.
{"material": "amorphous Ba₀.₇Sr₀.₃O₁ on 4H-SiC", "family": "amorphous insulators on GaN and silicon carbide", "design": {"channel": "4H-SiC", "host": "Ba", "guest": "Sr", "share": 0.3, "nitrogen": 0}, "what": "one cell of amorphous Ba₀.₇Sr₀.₃O₁", "formula": "Ba32Sr14O46", "method": "Quenched from the melt with the learned potential PET-MAD, which also gave the vibrations, and relaxed with its cell in r²SCAN (our DFT code). The gap with vibrations is from one snapshot, so its difference from the gap at rest is noisy. A gap is at Γ. It passes over one filled level for every 20 anions, and up to as many empty ones that are spread over fewer than ten atoms. Our DFT code is version 0.2.0, and VASP is version 6.6.1, in our patched build r10. PET-MAD gives forces in two ways, as the gradient of its energy and by a quicker direct prediction, which needn't agree with it. This cell was quenched with the gradient, and the glasses in the method's own check against measurements with the direct forces. The optical permittivity is from r²SCAN in VASP.", "check_against_measurements": {"summary": "Barriers for holes were compared with 18 photoemission values from three groups, mostly of simple oxides on GaN. A change of insulator within one group's values was 0.63 eV off, against 1.03 eV for predicting no change, but among the metal oxides alone it was hardly better than predicting no change. Barriers for electrons failed the same check (1.6 eV off, no better than no change), and oxynitrides, the interface's own dipole and the other properties are unchecked.", "properties": {"barrier for holes": {"bar": "missed, with an error in a change of 0.63 eV, where 0.5 was allowed and predicting no change gives 1.03", "least_change_taken_as_resolved": "0.65 eV"}}, "failed": {"barrier for electrons": "an error in a change of 1.63 eV, against a bar of 0.50 and 1.60 for predicting no change"}}, "known_limit": "Against 12 measured cases on GaN and SiC, ten of this method's conduction edges were within about 0.8 eV, as often high as low. MgO's was about 3 eV too low, and that of an oxide of Al and Ti 1.5 eV too high. So a change in the barrier for electrons between insulators was no better than predicting none.", "caveats": ["By our own rule, a cell is partly crystallised if its cations' strongest Bragg peak is over half a perfect crystal's. Glassy ones have 0.15 to 0.4 of it, and some lie between.", "The hybrid's gaps of these glasses can miss those of real films by about 2 eV either way. Silica's is 9.9 eV against a measured 8.9 (Afanas'ev and Stesmans, 2000), and MgO's barriers on GaN are 2.3 eV for holes and 0.1 for electrons, against a measured 1.2 and 2.8 (Supardan and colleagues, 2019)."], "quench_ps": 13.8, "partly_crystallised": false, "density_g_cm3": 5.425, "optical_permittivity_zz": 3.889, "gap_ev": {"r2scan": 2.498, "hse06": 3.364, "dielectric_dependent_pbe0": 4.143, "dielectric_dependent_pbe0_with_vibrations": 3.99}, "cations": {"Ba": {"anions_around": 5.062, "median_bond_angstrom": 2.682}, "Sr": {"anions_around": 5.286, "median_bond_angstrom": 2.55}}, "largest_force_left_ev_angstrom": 0.078, "structure_from_learned_potential": {"lattice_angstrom": [[12.932, 0.0, 0.0], [0.0, 12.932, 0.0], [0.0, 0.0, 12.932]], "sites_fractional": [["Ba", 0.2539, 0.0283, 0.3777], ["O", 0.9647, 0.871, 0.5446], ["O", 0.8726, 0.9838, 0.1021], ["Ba", 0.6082, 0.7701, 0.6784], ["Ba", 0.7516, 0.9701, 0.8061], ["O", 0.1297, 0.4092, 0.9394], ["Ba", 0.9647, 0.7469, 0.1987], ["O", 0.5879, 0.9142, 0.1397], ["Sr", 0.1098, 0.8005, 0.4496], ["O", 0.6971, 0.3485, 0.5689], ["Sr", 0.3194, 0.5945, 0.651], ["Ba", 0.2876, 0.2945, 0.3075], ["Sr", 0.0178, 0.5669, 0.9619], ["O", 0.8913, 0.7189, 0.0061], ["Ba", 0.5659, 0.0431, 0.5332], ["Ba", 0.2419, 0.3536, 0.5722], ["O", 0.1231, 0.7052, 0.8483], ["Ba", 0.2545, 0.8353, 0.178], ["Ba", 0.5443, 0.4918, 0.8372], ["O", 0.2688, 0.1391, 0.2057], ["O", 0.3605, 0.5298, 0.8182], ["Ba", 0.7713, 0.1399, 0.1752], ["O", 0.9334, 0.9269, 0.8161], ["O", 0.3183, 0.8463, 0.9735], ["Sr", 0.7114, 0.3013, 0.3878], ["O", 0.1958, 0.9987, 0.7814], ["O", 0.6498, 0.5005, 0.0162], ["Ba", 0.0321, 0.0589, 0.1987], ["Ba", 0.264, 0.0555, 0.9548], ["Ba", 0.7851, 0.2187, 0.6956], ["Ba", 0.7909, 0.3504, 0.9687], ["Sr", 0.9295, 0.1015, 0.9426], ["O", 0.4267, 0.7397, 0.6531], ["O", 0.6546, 0.8149, 0.8862], ["Ba", 0.2735, 0.6564, 0.953], ["O", 0.1424, 0.6976, 0.0987], ["O", 0.9929, 0.4894, 0.13], ["Ba", 0.0814, 0.3178, 0.0967], ["Ba", 0.0194, 0.242, 0.461], ["Ba", 0.9891, 0.7401, 0.6991], ["O", 0.0997, 0.8973, 0.2796], ["O", 0.9061, 0.6118, 0.5857], ["O", 0.6647, 0.8522, 0.4977], ["Ba", 0.5085, 0.3759, 0.1085], ["Sr", 0.8232, 0.4755, 0.6615], ["O", 0.4619, 0.0635, 0.9921], ["O", 0.9596, 0.1825, 0.7729], ["O", 0.5589, 0.6295, 0.3508], ["O", 0.0884, 0.0465, 0.0244], ["Ba", 0.8254, 0.9692, 0.4698], ["Ba", 0.5859, 0.5048, 0.523], ["Sr", 0.29, 0.095, 0.6538], ["O", 0.4675, 0.0619, 0.685], ["O", 0.8822, 0.4696, 0.8422], ["O", 0.6638, 0.5828, 0.691], ["O", 0.2392, 0.9217, 0.5476], ["O", 0.16, 0.6767, 0.5912], ["Ba", 0.3804, 0.8104, 0.4785], ["Ba", 0.8065, 0.6801, 0.4405], ["Ba", 0.6827, 0.5772, 0.2097], ["Ba", 0.0327, 0.0234, 0.684], ["Sr", 0.299, 0.3681, 0.8766], ["O", 0.4761, 0.3318, 0.9238], ["O", 0.8522, 0.1798, 0.3574], ["O", 0.0232, 0.3806, 0.5958], ["O", 0.768, 0.7497, 0.2436], ["Sr", 0.9335, 0.4547, 0.2935], ["O", 0.9962, 0.6257, 0.3539], ["O", 0.7361, 0.164, 0.8843], ["O", 0.2221, 0.1871, 0.4852], ["O", 0.2789, 0.7148, 0.3316], ["Ba", 0.1643, 0.5585, 0.2291], ["Ba", 0.2606, 0.8287, 0.7383], ["Ba", 0.5881, 0.8251, 0.314], ["Sr", 0.3911, 0.5674, 0.345], ["O", 0.1008, 0.3707, 0.339], ["O", 0.7479, 0.0501, 0.6245], ["O", 0.4452, 0.9743, 0.3739], ["O", 0.7607, 0.4777, 0.3547], ["O", 0.385, 0.4846, 0.5131], ["O", 0.2402, 0.2681, 0.7362], ["Ba", 0.0447, 0.8539, 0.96], ["Ba", 0.5348, 0.1615, 0.8515], ["O", 0.9087, 0.2383, 0.076], ["Ba", 0.4816, 0.0819, 0.1873], ["Sr", 0.0571, 0.5448, 0.5124], ["Ba", 0.7548, 0.6385, 0.9039], ["Sr", 0.7543, 0.8504, 0.0781], ["Sr", 0.5012, 0.8863, 0.9793], ["Sr", 0.0498, 0.3377, 0.7785], ["O", 0.3459, 0.4527, 0.2045], ["O", 0.602, 0.245, 0.2308]]}, "structure_after_r2scan": {"lattice_angstrom": [[11.609, 0.911, 0.019], [0.911, 13.64, -0.109], [0.019, -0.109, 12.354]], "sites_fractional": [["Ba", 0.2172, 0.0494, 0.3609], ["O", 0.9269, 0.8519, 0.4991], ["O", 0.8668, 0.9933, 0.025], ["Ba", 0.5971, 0.6619, 0.6671], ["Ba", 0.7057, 0.9351, 0.6807], ["O", 0.1133, 0.4076, 0.0224], ["Ba", 0.9554, 0.7257, 0.1969], ["O", 0.5625, 0.7522, 0.0581], ["Sr", 0.1312, 0.8112, 0.4248], ["O", 0.8342, 0.3557, 0.5064], ["Sr", 0.2886, 0.5921, 0.699], ["Ba", 0.3167, 0.3267, 0.3704], ["Sr", 0.0485, 0.5737, 0.9328], ["O", 0.8924, 0.7247, 0.9946], ["Ba", 0.526, 0.0997, 0.4835], ["Ba", 0.3031, 0.3488, 0.6704], ["O", 0.1356, 0.6846, 0.8162], ["Ba", 0.2544, 0.8006, 0.1626], ["Ba", 0.5895, 0.4054, 0.8666], ["O", 0.2593, 0.1942, 0.2179], ["O", 0.3676, 0.469, 0.8501], ["Ba", 0.7215, 0.1604, 0.0418], ["O", 0.9354, 0.91, 0.7573], ["O", 0.279, 0.8617, 0.9602], ["Sr", 0.7791, 0.2505, 0.3476], ["O", 0.1412, 0.0204, 0.7945], ["O", 0.634, 0.4939, 0.0364], ["Ba", 0.9859, 0.0602, 0.1672], ["Ba", 0.2369, 0.0657, 0.9544], ["Ba", 0.7585, 0.2412, 0.6556], ["Ba", 0.8446, 0.4317, 0.0756], ["Sr", 0.9373, 0.0811, 0.8565], ["O", 0.4109, 0.7143, 0.7627], ["O", 0.6689, 0.7843, 0.7974], ["Ba", 0.3476, 0.6484, 0.9502], ["O", 0.1613, 0.6618, 0.0687], ["O", 0.8453, 0.581, 0.2126], ["Ba", 0.0712, 0.2822, 0.1658], ["Ba", 0.0445, 0.2661, 0.5119], ["Ba", 0.9705, 0.7356, 0.6678], ["O", 0.0899, 0.9047, 0.2437], ["O", 0.8956, 0.5943, 0.5387], ["O", 0.6321, 0.8861, 0.4883], ["Ba", 0.5518, 0.3731, 0.1827], ["Sr", 0.874, 0.4659, 0.6695], ["O", 0.5531, 0.0006, 0.0053], ["O", 0.9645, 0.2057, 0.7026], ["O", 0.5703, 0.6421, 0.4527], ["O", 0.0475, 0.1659, 0.992], ["Ba", 0.8159, 0.977, 0.3842], ["Ba", 0.5926, 0.4547, 0.4868], ["Sr", 0.2693, 0.0913, 0.6717], ["O", 0.4642, 0.0074, 0.6946], ["O", 0.8902, 0.4772, 0.8711], ["O", 0.6559, 0.4776, 0.6915], ["O", 0.2116, 0.9595, 0.544], ["O", 0.183, 0.7004, 0.5731], ["Ba", 0.4266, 0.8599, 0.5281], ["Ba", 0.7648, 0.7327, 0.4304], ["Ba", 0.6223, 0.6071, 0.2106], ["Ba", 0.9947, 0.015, 0.6039], ["Sr", 0.3118, 0.3435, 0.9659], ["O", 0.5014, 0.2603, 0.0152], ["O", 0.9706, 0.1296, 0.3716], ["O", 0.0966, 0.4119, 0.6637], ["O", 0.7571, 0.8437, 0.2435], ["Sr", 0.8787, 0.4804, 0.3734], ["O", 0.1352, 0.6487, 0.336], ["O", 0.7222, 0.1788, 0.8438], ["O", 0.2924, 0.2055, 0.5212], ["O", 0.3505, 0.7953, 0.3499], ["Ba", 0.1845, 0.5188, 0.1981], ["Ba", 0.2243, 0.8429, 0.7395], ["Ba", 0.5332, 0.8567, 0.2595], ["Sr", 0.3566, 0.623, 0.4035], ["O", 0.0912, 0.402, 0.3583], ["O", 0.7441, 0.0875, 0.5506], ["O", 0.4353, 0.0131, 0.3332], ["O", 0.6981, 0.4338, 0.3064], ["O", 0.339, 0.4804, 0.5292], ["O", 0.2834, 0.2208, 0.8305], ["Ba", 0.0331, 0.8392, 0.9419], ["Ba", 0.5179, 0.1245, 0.8532], ["O", 0.8387, 0.2578, 0.1611], ["Ba", 0.4618, 0.1233, 0.1735], ["Sr", 0.1119, 0.5437, 0.4953], ["Ba", 0.7295, 0.6431, 0.9286], ["Sr", 0.7321, 0.8762, 0.0442], ["Sr", 0.4872, 0.8529, 0.905], ["Sr", 0.0504, 0.3076, 0.8439], ["O", 0.3937, 0.4958, 0.2611], ["O", 0.5694, 0.2192, 0.3225]]}, "run_times": ["r²SCAN and HSE06 on the channel's crystal in our DFT code (8 atoms): 8 s on 16 vCPUs (Intel Xeon).", "melt and quench of the insulator on the channel with PET-MAD, 10 runs (266 atoms): 1,106 to 1,861 s each on 16 vCPUs (AMD EPYC).", "r²SCAN relaxation of the stack in our DFT code, 10 runs (362 atoms): 361 to 1,003 s each on 16 vCPUs (Intel Xeon).", "melt, quench and vibrations of the glass with PET-MAD, on its energy's gradient, 6 runs (92 atoms): 1,599 to 2,182 s each on 4 vCPUs (Intel Xeon).", "r²SCAN relaxation of the glass in our DFT code, 6 runs (92 atoms): 486 to 1,267 s each on 16 vCPUs (AMD EPYC, Intel Xeon).", "levels of the glass in our DFT code, once with HSE06 and twice with dielectric-dependent PBE0, 6 runs (92 atoms): 263 to 602 s each on 16 vCPUs (AMD EPYC, Intel Xeon)."]}